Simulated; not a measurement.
{"formula": "RbCdBr3", "space_group": "Pnma", "property": "phonon spectrum", "method": {"name": "harmonic phonons by finite displacements in r²SCAN+rVV10", "program": "The DFT code for the forces and phonopy 4.13 for the interpolation, with our own scripts for the force constants and sums", "known_error": "In our tests of r²SCAN on insulators without moments, the highest optical frequency at Γ, without any longitudinal shift, was typically 1.3% from the measured one (91 crystals) and the entropy at 298 K 1.2% (62), with nine in ten within about 6 and 4%, but one soft polar mode was 30% too low."}, "notes": ["The force constants are from frozen waves at 8 distinct wavevectors, on a superlattice that is at least 8 Å across.", "The LO–TO splitting is from Born charges and ε∞ found by perturbation theory with r²SCAN.", "The optical frequencies at Γ are without the shift of the longitudinal modes.", "On a superlattice under 10 Å across the displacements may be off by 5% or more, since it has few of the long waves on which they rest.", "The sums over the modes are given whether or not the crystal survives to each temperature, and leave out anharmonicity and thermal expansion.", "An instability between the calculated wavevectors could be missed, as could a weak one to a uniform strain.", "The Debye temperature is that of a Debye spectrum with the same mean frequency, and can lie far from the usual one, which rests on the sound waves.", "The dispersion's lines are in the reciprocal axes of the conventional cell, and run from Γ up to the wave that doubles the primitive cell. A point with * is interpolated, which is least sure for the lowest branches, and can make a real mode imaginary. At ζ = 0 the longitudinal modes have their shift for that direction. On a superlattice under 10 Å across, a low mode with * can be off by half or more, as one was in our test of HfVGe.", "Wavevectors q are in the reciprocal axes of the conventional cell.", "The remaining notes are on the crystal's structure and ground state.", "The gap of a halide in r²SCAN+rVV10 is typically 25 to 35% too narrow, by our tests."], "caution": "The crystal's structure or ground state is in some doubt; see the notes after the results.", "values": {"has_imaginary_modes": false, "highest_frequency_cm-1": 185, "optical_frequencies_at_gamma_cm-1": [26, 27, 33, 38, 41, 42, 42, 46, 48, 48, 49, 56, 58, 64, 66, 66, 67, 67, 73, 73, 74, 74, 77, 79, 80, 82, 83, 85, 87, 90, 91, 93, 93, 97, 100, 103, 106, 108, 109, 109, 110, 111, 115, 124, 124, 128, 133, 137, 138, 142, 145, 145, 145, 162, 170, 179, 180], "highest_longitudinal_frequency_at_gamma_cm-1": 185, "frequencies_at_zone_boundary_cm-1": {"q = (0, 0, 1/2)": [15, 15, 17, 17, 28, 28, 40, 40, 43, 43, 44, 44, 48, 48, 56, 56, 66, 66, 67, 67, 72, 72, 73, 73, 77, 77, 78, 78, 82, 82, 84, 84, 92, 92, 95, 95, 101, 101, 105, 105, 109, 109, 110, 110, 113, 113, 124, 124, 131, 131, 137, 137, 145, 145, 146, 146, 174, 174, 183, 183], "q = (1/2, 0, 0)": [22, 22, 28, 28, 30, 30, 39, 39, 40, 40, 46, 46, 50, 50, 55, 55, 57, 57, 67, 67, 70, 70, 75, 75, 78, 78, 80, 80, 84, 84, 85, 85, 87, 87, 88, 88, 102, 102, 109, 109, 111, 111, 117, 117, 117, 117, 119, 119, 130, 130, 140, 140, 144, 144, 154, 154, 166, 166, 179, 179], "q = (1/2, 0, 1/2)": [25, 25, 26, 26, 31, 31, 37, 37, 38, 38, 51, 51, 54, 54, 54, 54, 55, 55, 62, 62, 75, 75, 75, 75, 77, 77, 80, 80, 83, 83, 84, 84, 86, 86, 87, 87, 105, 105, 106, 106, 116, 116, 116, 116, 117, 117, 119, 119, 131, 131, 141, 141, 143, 143, 150, 150, 172, 172, 177, 177], "q = (0, 1/2, 0)": [43, 43, 48, 48, 48, 48, 53, 53, 55, 55, 56, 56, 58, 58, 62, 62, 64, 64, 75, 75, 78, 78, 82, 82, 84, 84, 84, 84, 88, 88, 92, 92, 93, 93, 94, 94, 94, 94, 104, 104, 108, 108, 110, 110, 119, 119, 121, 121, 140, 140, 140, 140, 148, 148, 148, 148, 165, 165, 166, 166], "q = (0, 1/2, 1/2)": [44, 44, 45, 45, 49, 49, 52, 52, 55, 55, 55, 55, 61, 61, 62, 62, 65, 65, 73, 73, 78, 78, 82, 82, 83, 83, 85, 85, 87, 87, 92, 92, 93, 93, 93, 93, 98, 98, 101, 101, 109, 109, 109, 109, 120, 120, 120, 120, 139, 139, 140, 140, 148, 148, 148, 148, 166, 166, 166, 166], "q = (1/2, 1/2, 1/2)": [46, 46, 46, 46, 51, 51, 51, 51, 54, 54, 54, 54, 64, 64, 64, 64, 68, 68, 68, 68, 72, 72, 72, 72, 83, 83, 83, 83, 89, 89, 89, 89, 97, 97, 97, 97, 102, 102, 102, 102, 107, 107, 107, 107, 123, 123, 123, 123, 141, 141, 141, 141, 146, 146, 146, 146, 166, 166, 166, 166], "q = (1/2, 1/2, 0)": [46, 46, 46, 46, 51, 51, 51, 51, 54, 54, 54, 54, 64, 64, 64, 64, 67, 67, 67, 67, 72, 72, 72, 72, 84, 84, 84, 84, 88, 88, 88, 88, 97, 97, 97, 97, 102, 102, 102, 102, 106, 106, 106, 106, 123, 123, 123, 123, 141, 141, 141, 141, 146, 146, 146, 146, 166, 166, 166, 166]}, "dispersion_cm-1": {"(ζ, 0, 0)": {"ζ = 0": [0, 0, 0, 26, 27, 33, 38, 41, 42, 42, 47, 48, 49, 50, 56, 59, 64, 66, 67, 67, 67, 73, 73, 74, 74, 77, 79, 80, 82, 83, 85, 87, 90, 91, 93, 93, 97, 103, 104, 106, 109, 109, 110, 111, 115, 116, 124, 125, 133, 137, 138, 142, 143, 145, 145, 157, 162, 170, 179, 182], "ζ = 1/4*": [13, 16, 21, 27, 29, 30, 36, 41, 41, 44, 44, 48, 50, 52, 56, 57, 60, 60, 61, 67, 69, 74, 75, 76, 77, 78, 79, 80, 81, 83, 83, 87, 89, 89, 90, 92, 98, 104, 105, 107, 112, 112, 113, 114, 114, 115, 122, 123, 128, 135, 141, 142, 143, 144, 149, 157, 163, 169, 179, 181], "ζ = 1/2": [22, 22, 28, 28, 30, 30, 39, 39, 40, 40, 46, 46, 50, 50, 55, 55, 57, 57, 67, 67, 70, 70, 75, 75, 78, 78, 80, 80, 84, 84, 85, 85, 87, 87, 88, 88, 102, 102, 109, 109, 111, 111, 117, 117, 117, 117, 119, 119, 130, 130, 140, 140, 144, 144, 154, 154, 166, 166, 179, 179]}, "(0, ζ, 0)": {"ζ = 0": [0, 0, 0, 26, 27, 33, 38, 41, 42, 42, 47, 48, 48, 49, 56, 58, 64, 66, 67, 67, 67, 73, 73, 74, 74, 79, 80, 80, 82, 83, 85, 87, 90, 91, 93, 96, 97, 100, 103, 106, 108, 109, 110, 111, 115, 124, 125, 128, 133, 137, 138, 142, 145, 145, 145, 157, 162, 170, 179, 180], "ζ = 1/4*": [33, 33, 36, 39, 39, 42, 45, 48, 51, 52, 53, 54, 56, 57, 58, 61, 67, 67, 68, 71, 72, 74, 74, 76, 77, 81, 81, 84, 88, 89, 91, 94, 94, 95, 97, 98, 99, 100, 103, 104, 106, 111, 112, 113, 115, 117, 123, 125, 135, 137, 138, 139, 142, 143, 144, 154, 162, 168, 170, 174], "ζ = 1/2": [43, 43, 48, 48, 48, 48, 53, 53, 55, 55, 56, 56, 58, 58, 62, 62, 64, 64, 75, 75, 78, 78, 82, 82, 84, 84, 84, 84, 88, 88, 92, 92, 93, 93, 94, 94, 94, 94, 104, 104, 108, 108, 110, 110, 119, 119, 121, 121, 140, 140, 140, 140, 148, 148, 148, 148, 165, 165, 166, 166]}, "(0, 0, ζ)": {"ζ = 0": [0, 0, 0, 26, 27, 33, 38, 41, 42, 42, 47, 48, 48, 49, 57, 58, 64, 66, 67, 67, 67, 73, 73, 74, 74, 77, 79, 80, 82, 83, 85, 87, 90, 93, 93, 94, 100, 103, 103, 106, 108, 109, 109, 110, 111, 115, 124, 125, 128, 135, 137, 138, 145, 145, 145, 146, 170, 179, 180, 185], "ζ = 1/4*": [8, 9, 14, 22, 24, 36, 38, 40, 42, 42, 46, 47, 48, 49, 56, 56, 66, 66, 66, 67, 69, 73, 73, 73, 74, 77, 79, 81, 82, 82, 83, 86, 91, 93, 94, 95, 101, 102, 104, 106, 108, 109, 110, 110, 111, 115, 124, 124, 129, 134, 137, 138, 145, 145, 146, 146, 171, 177, 182, 184], "ζ = 1/2": [15, 15, 17, 17, 28, 28, 40, 40, 43, 43, 44, 44, 48, 48, 56, 56, 66, 66, 67, 67, 72, 72, 73, 73, 77, 77, 78, 78, 82, 82, 84, 84, 92, 92, 95, 95, 101, 101, 105, 105, 109, 109, 110, 110, 113, 113, 124, 124, 131, 131, 137, 137, 145, 145, 146, 146, 174, 174, 183, 183]}}, "density_of_states": {"bin_width_cm-1": 10, "percent_of_modes": [0, 1, 2, 4, 8, 9, 7, 10, 10, 9, 10, 4, 5, 5, 8, 0, 4, 2, 0]}, "mean_frequency_cm-1": 92, "mean_frequency_by_element_cm-1": {"Rb": 73, "Cd": 93, "Br": 98}, "debye_temperature_of_the_mean_frequency_K": 176, "widest_gap_cm-1": 0, "zero_point_energy_meV_per_atom": 17.1, "vibrational_free_energy_meV_per_atom": {"50 K": 15, "100 K": 7, "200 K": -26, "298 K": -70, "600 K": -250, "1000 K": -550}, "vibrational_entropy_J_per_K_mol_atoms": {"50 K": 9.8, "100 K": 22.5, "200 K": 38.4, "298 K": 48.1, "600 K": 65.3, "1000 K": 78.0}, "isochoric_heat_capacity_J_per_K_mol_atoms": {"50 K": 14.7, "100 K": 21.3, "200 K": 23.9, "298 K": 24.5, "600 K": 24.8, "1000 K": 24.9}, "isochoric_specific_heat_at_298_K_J_per_g_K": 0.28, "mean_on_site_force_constant_N_per_m": {"Rb": 29, "Cd": 73, "Br": 51}, "rms_displacement_along_one_axis_at_298_K_Å": {"Rb": 0.16, "Cd": 0.146, "Br": 0.144}, "rms_displacement_along_one_axis_at_0_K_Å": {"Rb": 0.056, "Cd": 0.047, "Br": 0.052}, "rms_displacement_by_axis_at_298_K_Å": {"Rb": {"a": 0.172, "b": 0.151, "c": 0.156}, "Cd": {"a": 0.158, "b": 0.133, "c": 0.145}, "Br": {"a": 0.149, "b": 0.143, "c": 0.141}}}, "structure": {"cell": {"a": 9.397, "b": 4.197, "c": 15.585}, "sites": [["Rb", "4c", 0.0719, 0.25, 0.1733], ["Cd", "4c", 0.3358, 0.25, 0.9433], ["Br", "4c", 0.2133, 0.25, 0.7893], ["Br", "4c", 0.3324, 0.25, 0.5047], ["Br", "4c", 0.4722, 0.25, 0.1031]], "relaxed_in": "r²SCAN+rVV10", "starting_structure": "a calculated one from the Materials Project"}, "ground_state": {"method": "r²SCAN+rVV10", "program": "dft", "energy_above_hull_meV_per_atom": 0, "magnetic_order": "none"}, "notes_on_the_results": {"notes": ["The zone's boundary is listed only where a wave doubles the cell. The softest mode there has 54% of its kinetic energy on Br, 27% on Cd and 19% on Rb, and moves the atoms mostly along a.", "The spectrum has no gap wider than 6 cm⁻¹.", "The remaining notes are on the crystal's structure and ground state.", "Learned potentials relaxed some other structures of this formula and put them higher, and DFT didn't calculate them, so one may still be lower."]}, "run_times": {"this_property": ["r²SCAN+rVV10 single point, 83 runs: from 14 s (20 atoms, 48 k-points) to 45 s (40 atoms, 24 k-points) on 16 vCPUs (AMD EPYC), summing to 43 min.", "r²SCAN DFPT permittivity and Born charges with their ground state (20 atoms, 16 k-points, further k-points of its own for the field's response): 24 s on 16 vCPUs (AMD EPYC).", "phonopy, phonon spectrum and thermal properties from given force constants (20 atoms): 3 s on 4 vCPUs (AMD EPYC).", "phonopy, phonon density of states from given force constants (20 atoms): 2 s on 4 vCPUs (AMD EPYC).", "phonopy, phonon dispersion from given force constants (20 atoms): 2 s on 4 vCPUs (AMD EPYC).", "Together these used 12 vCPU-hours."]}}